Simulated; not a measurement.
{"formula": "Ba2Au3In4Sb", "space_group": "P-4m2", "property": "Mössbauer parameters", "of": {"nucleus": "197Au"}, "method": {"name": "r²SCAN", "program": "dft", "known_error": "Those of linear gold(I) were 11 to 38% too small, and those of square-planar gold(III) up to 1.9 mm/s off, most of all where the measured one is near zero."}, "notes": ["Spin–orbit coupling is left out, which can move the gradients at and beside Au, In and Sb. In our tests it moved some heavy elements' by next to nothing, and Bi's in Bi₂Se₃ by over half.", "The line was fitted to shifts from −1.47 to +2.45 mm/s, so one outside that range may be further off."], "caution": "Some of these results are doubtful; see the notes after them.", "values": {"sites": {"Au1": {"isomer_shift_mm_per_s": null, "quadrupole_splitting_mm_per_s": -1.36, "Vzz_1e21_V_per_m2": -12.8, "asymmetry": 0, "Vzz_axis": "along c"}, "Au2": {"isomer_shift_mm_per_s": null, "quadrupole_splitting_mm_per_s": -0.19, "Vzz_1e21_V_per_m2": -1.66, "asymmetry": 0.73, "Vzz_axis": "along c (towards a neighbouring In)"}}}, "structure": {"cell": {"a": 4.894, "c": 11.461}, "sites": [["Ba", "2g", 0, 0.5, 0.2491], ["Au", "1a", 0, 0, 0], ["Au", "2g", 0, 0.5, 0.6227], ["In", "1c", 0.5, 0.5, 0.5], ["In", "1d", 0, 0, 0.5], ["In", "2g", 0, 0.5, 0.8611], ["Sb", "1b", 0.5, 0.5, 0]], "relaxed_in": "r²SCAN", "starting_structure": "a calculated one from the Alexandria database"}, "ground_state": {"method": "r²SCAN", "program": "dft", "energy_above_hull_meV_per_atom": 77, "magnetic_order": "none"}, "notes_on_the_results": {"notes": ["The parameters are for atoms at rest. Velocities are for the γ ray of 77.3 keV. The splitting has the sign of eQVzz, for the ground level's tabulated quadrupole moment Q of +547 mb (Stone, IAEA, INDC(NDS)-0833, 2021). A site's number counts its element's sites in the structure's order.", "At Au1 the isomer shift comes out as +3.89 mm/s.", "At Au2 the isomer shift comes out as +3.86 mm/s.", "At Au2, a coarser mesh of k-points changes the quadrupole splitting by 0.02 mm/s.", "By Löwdin's projections in the DFT code, Au1's d orbitals hold 9.70 electrons, and dxy + dx²−y² − (dxz + dyz)/2 − dz² is +0.01, with z along the axis of Vzz; Au2's d orbitals hold 9.64 electrons, and dxy + dx²−y² − (dxz + dyz)/2 − dz² is −0.02, with z along the axis of Vzz. These counts move charge from anions to cations, so they compare only between sites with like neighbours, and to about 0.03 electron. A positive imbalance makes Vzz more positive, but uneven p orbitals, which aren't counted, often outweigh it.", "The isomer shift is against a source in Pt, from the density at the nucleus by a straight line that is fitted to the measured shifts of 12 sites. It misses those by nearly a fifth of their range, so the shift isn't given as a value."]}, "run_times": {"this_property": ["r²SCAN single point with electric field gradients (10 atoms, 1,440 k-points): 2.5 min on 4 vCPUs (Intel Xeon).", "r²SCAN single point with electric field gradients on a coarser k-mesh as a check (10 atoms, 648 k-points): 59 s on 4 vCPUs (Intel Xeon).", "r²SCAN single point (10 atoms, 294 k-points): 44 s on 4 vCPUs (AMD EPYC).", "Together these used 17 vCPU-minutes."]}}